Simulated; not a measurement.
{"formula": "Cu3Mo4O12", "space_group": "R-3", "property": "magnetic ground state among collinear orders", "method": {"name": "r²SCAN+U (U = 2.7 eV on Mo)", "program": "dft", "known_error": "On oxides and halides with a U in our tests, it told rightly whether a magnet has a net moment or is an antiferromagnet in 158 of 184, missed measured ordered moments by 0.3 μB on average, and gave an order to 10 of 11 that really have none."}, "notes": ["The moments are spins alone, and a site's is that within a sphere whose radius is about 0.4 of its atom's shortest bond. That holds only a third to three quarters of a 4d or 5d ion's spin.", "A label such as Mo1 counts that element's sites, in the structure's order.", "r²SCAN binds monovalent Cu in oxides too weakly against divalent Cu and the metal, by about 0.1 eV for each Cu atom in our test against measurement. So it makes Cu₂O unstable against CuO and Cu, though the real one is stable.", "The gap in r²SCAN+U may be too narrow, but a U on Mo or W can also open a gap in a crystal that is really a metal.", "With a U, an order of the d orbitals can distort a crystal far more than it really does."], "caution": "Some of these results are doubtful; see the notes after them.", "structure": {"cell": {"a": 10.573, "c": 6.485}, "sites": [["Cu", "9d", 0.5, 0, 0.5], ["Mo", "3a", 0, 0, 0], ["Mo", "9e", 0.5, 0, 0], ["O", "18f", 0.014, 0.1579, 0.1672], ["O", "18f", 0.0477, 0.2716, 0.5848]], "relaxed_in": "r²SCAN+U (U = 2.7 eV on Mo)", "starting_structure": "a calculated one from the Materials Project"}, "values": {"magnetic_order": "ferrimagnetic", "kind_of_order_is_decided_in_this_method": true, "net_moment_μB_per_formula_unit": 3.0, "magnetisation_T": 0.17, "site_moments_μB": {"Cu": -0.52, "Mo1": 0.25, "Mo2": 1.01, "O1": -0.08, "O2": -0.1}, "list_of_orders": [{"order": "the ground state's order (spins opposed in all of the Cu–Mo pairs at 3.23 Å, none of the Cu–Cu pairs at 3.73 Å and none of the Mo–Mo pairs at 3.73 Å)", "energy_meV_per_magnetic_atom": -3.9}, {"order": "spins opposed in 3/4 of the Cu–Mo pairs at 3.23 Å, none of the Cu–Cu pairs at 3.73 Å and half of the Mo–Mo pairs at 3.73 Å", "energy_meV_per_magnetic_atom": 58}, {"order": "spins opposed in 3/4 of the Cu–Mo pairs at 3.23 Å, 1/3 of the Cu–Cu pairs at 3.73 Å and 1/3 of the Mo–Mo pairs at 3.73 Å", "energy_meV_per_magnetic_atom": 61}]}, "ground_state": {"method": "r²SCAN+U", "program": "dft", "energy_above_hull_meV_per_atom": 4}, "notes_on_the_results": {"notes": ["By their coarse meshes of k-points, the list's energies can be several meV off.", "The crystal's relaxation began in space group Im-3 with 19 atoms in the primitive cell, and didn't keep that symmetry.", "Spins are opposed in all of the Cu–Mo2 pairs at 3.24 Å and in none of the Cu–Cu pairs at 3.74 Å.", "This is the lowest state found from 15 collinear starts. The list's distances and energies, per magnetic atom, are from rougher runs with fewer k-points, on the structure relaxed from parallel spins. With the two compared states relaxed and with the full k-points, this state lies 32 meV per magnetic atom below the state that parallel spins led to. Some spins of a parallel start turned over by themselves, so there is no relaxed parallel state to compare with. The list leaves out further states, from +106 up. The atoms that count as magnetic here are all of the Cu and 3/4 of the Mo.", "This order ends lower than in the list, after a relaxation that shifts atoms by up to 0.06 Å.", "The electrons with a U may settle in several states, and this is the lowest that a search found in this cell. The orbitals with a U have less symmetry than the starting structure, and the atoms were free to follow."]}}